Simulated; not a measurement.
{"formula": "TaRu5", "space_group": "Cmmm", "property": "plasma frequency and Fermi velocity", "method": {"name": "r²SCAN", "program": "The DFT code and BoltzTraP2 26.3.1", "known_error": "In our tests on 28 metals, its plasma frequencies missed the measured ones by 13% in the median and were mostly too high, most of all in the magnets Fe and FeSn, at 1.7 and 2.6 times the measured."}, "notes": ["BoltzTraP2 interpolated the bands from 1017 irreducible k-points. The sums over the Fermi surface are at 300 K, without spin–orbit coupling. The plasma frequency is Drude's, unscreened. All electrons are taken to have one mean free path λ, which isn't calculated. Correlations that make electrons heavier are left out."], "caution": "The crystal's structure or ground state is in some doubt; see the notes after the results.", "values": {"plasma_frequency_eV": 5.75, "rms_fermi_velocity_1e5_m_per_s": 4.47, "resistivity_times_mean_free_path_1e-16_ohm_m2": 7.2, "lowest_plasma_frequency_eV": 4.82, "highest_plasma_frequency_eV": 6.34, "resistivity_times_mean_free_path_along_best_axis_1e-16_ohm_m2": 6.07, "resistivity_times_mean_free_path_along_worst_axis_1e-16_ohm_m2": 9.24}, "structure": {"cell": {"a": 3.827, "b": 11.747, "c": 3.807}, "sites": [["Ta", "2a", 0, 0, 0], ["Ru", "2c", 0.5, 0, 0.5], ["Ru", "4i", 0, 0.3251, 0], ["Ru", "4j", 0, 0.173, 0.5]], "relaxed_in": "r²SCAN", "starting_structure": "a calculated one from the Alexandria database"}, "ground_state": {"method": "r²SCAN", "program": "dft", "energy_above_hull_meV_per_atom": 82, "magnetic_order": "none"}, "notes_on_the_results": {"notes": ["The plasma frequency is 6.34 eV along a, 5.98 along c and 4.82 along b, with a root mean square of 5.75. On their own k-mesh, these sums have 0.90 states per eV and atom at the Fermi level.", "The resistivity times λ is 6.07 × 10⁻¹⁶ Ω m² along a, 6.96 along c and 9.24 along b, with a harmonic mean of 7.20.", "The remaining notes are on the crystal's structure and ground state.", "Another structure of this formula, one from Alexandria in space group P-62m, lies 7 meV per atom below the crystal."]}, "run_times": {"this_property": ["r²SCAN single point with band energies, 3 runs (6 atoms, 540 k-points): from 16 s (bands at 156 k-points) to 29 s (bands at 320 k-points) on 4 vCPUs (Intel Xeon), summing to 71 s.", "r²SCAN single point with band energies, 2 runs (6 atoms, 540 k-points): 8 s (bands at 375 k-points) and 18 s (bands at 1,017 k-points) on 16 vCPUs (Intel Xeon).", "BoltzTraP2, band interpolation and Boltzmann transport, 3 runs (6 atoms, 10 bands): from 9 s (156 irreducible k-points) to 15 s (1,017 irreducible k-points) on 4 vCPUs (AMD EPYC), summing to 34 s.", "Together these used 14 vCPU-minutes."]}}